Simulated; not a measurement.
{"formula": "Tl3NpSb2Se6", "space_group": "C2/m", "property": "band gap", "method": {"name": "HSE06, without phonons or spin–orbit coupling", "program": "dft", "known_error": "We have no test on such magnets, and in our tests on four magnetic dioxides of actinides HSE06 missed the measured gap by 0.3 eV on average."}, "notes": ["Whether the gap is direct is judged in the zone of the magnetic cell, which is twice as large as the crystal's primitive cell and folds its bands.", "Spin–orbit coupling, which is left out, may narrow or close this gap.", "In our tests on 202 insulators with thallium, it took 0.15 eV off the gap in the median, and up to 1.0.", "HSE06 with spin–orbit coupling isn't set up here for magnets.", "The remaining notes are on the crystal's structure and ground state.", "A partly filled 5f shell has several states in r²SCAN, and a calculation can end in one that is up to 0.1 eV per atom above the lowest, with another gap and another ranking of the magnetic orders.", "The ground state's moments on neptunium are the spins alone, without the orbital moments that spin–orbit coupling brings. The real moments on neptunium, and their order, may be quite different, or they may vanish.", "r²SCAN puts the filled 5f levels of neptunium too high and the empty ones too low, so the real gap may be much wider than r²SCAN's.", "The ground state's band edges weren't searched for again with spin–orbit coupling, so its gap with that may be too wide. The ground state's two gaps alone don't show whether spin–orbit coupling has inverted the bands.", "r²SCAN+rVV10 can choose the wrong magnetic order, or give one to a crystal that really has none."], "structure": {"cell": {"a": 7.266, "b": 12.569, "c": 7.974, "beta": 107.67}, "sites": [["Tl", "2a", 0, 0, 0], ["Tl", "4g", 0, 0.3362, 0], ["Np", "2d", 0, 0.5, 0.5], ["Sb", "4h", 0, 0.1663, 0.5], ["Se", "4i", 0.2312, 0, 0.7092], ["Se", "8j", 0.2404, 0.3311, 0.7131]], "relaxed_in": "r²SCAN+rVV10", "starting_structure": "a calculated one from the Alexandria database"}, "values": {"band_gap_eV": 0.95, "gap_type": "indirect", "least_direct_gap_eV": 1.32, "band_gap_with_spin_orbit_eV": null}, "ground_state": {"method": "r²SCAN+rVV10", "program": "dft", "energy_above_hull_meV_per_atom": 8, "band_gap_eV": 0.41, "band_gap_with_spin_orbit_eV": 0.18, "magnetic_order": "antiferromagnetic"}, "run_times": {"this_property": ["HSE06 single point with band energies, 2 runs (24 atoms, 12 k-points, bands at 7 k-points, spin-polarised): 18 to 34 min each on 32 vCPUs (Intel Xeon).", "PBEsol+U single point, 2 runs (24 atoms, 4 k-points, spin-polarised): 42 s to 6.1 min each on 4 vCPUs (Intel Xeon).", "PBEsol+U search for the lowest filling of the orbitals (24 atoms, 4 k-points, spin-polarised, light settings): 10 min on 4 vCPUs (Intel Xeon).", "Together these used 29 vCPU-hours."]}}